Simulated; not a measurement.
{"step": "CH3OH* + O* → CH3O* + OH*", "covered_by": "O*, 15 in the cell, or 13.5 a nm²", "face": "Mo(321)", "about": "Part of a network of reactions for the thermal atomic layer deposition of Mo on itself. The slab was cut from the crystal at rev-vdW-DF2's lattice (a = 3.149 Å), and is 8.2 Å thick, with its lowest 45% of atoms held. It has narrow (110) terraces, between close-packed steps. In rev-vdW-DF2's tests of this slab with Cl, CO and an adatom, a finer k-mesh than the energies' moved an energy of adsorption by up to 0.02 eV (0.9%), a wider cell (where the site was the same) by 0.010 eV (0.5%), and more held layers by 0.007 eV (0.4%), where the percentages are of those energies' mean size.", "method": "Plane-wave PAW DFT in our DFT code. rev-vdW-DF2 made the structures and vibrations, from starts that learned potentials proposed, and r²SCAN+rVV10, optB88-vdW and RPBE are single points on those structures. optB88-vdW is close kin to rev-vdW-DF2, so their agreement shows little. RPBE has no dispersion, so it binds large fragments too weakly, to the slab and to each other. A star marks what is adsorbed. Energies are electronic, with no zero-point energy unless they say so. PET-MAD ran with D3 dispersion. The slab is Mo66, with its lowest 30 atoms held, in a cell of 1.11 nm² by 25 Å, with a dipole correction. Its k-mesh is 2×2 shifted for structures and 3×3 for energies, which are extrapolated from a Gaussian smearing of 0.2 eV. Each energy had a search for lower electronic states. rev-vdW-DF2's also tested for a magnet, and the other methods have spin only where it found one. In a bond or a structure the slab's atoms are marked (s) and the layer's (l), and z is from the slab's highest atom under the layer alone. Atoms count as bonded within 1.22 times the sum of their covalent radii plus 0.1 Å, and hollows of different stacking aren't told apart. Wavenumbers are with the slab held still, so by the reduced mass the stretch of a bond to one of its atoms is too low, by up to about half where that atom is much the lighter. The layer is held still too, so the stretch of a heavy atom's bond to one of its light atoms can be several times too low. The layer's copies are spectators, and whatever the equation names is added to them. Every structure has that same count, which stay whole on the slab but are arranged anew, and its energy is taken against the layer alone, as its own search arranged it, which needn't be the lowest way. What is added can squeeze the spectators into the rest of a small cell, which can cost more than on a wide face at this coverage. Only a metal atom that is added, bare or in a complex, may bond to spectators, and not if one of its ligands is their like. Any other bond to one counts as another species, and so as another step. Whether such a layer would form, or last at a process's temperature, isn't tested here. Each reactant and product is at its lowest found, in a cell of its own with the whole layer.", "the_layer_alone_in_rev-vdW-DF2": {"copies_by_their_bonds": {"O to 3 Mo": 7, "O to 4 Mo": 5, "O to 2 Mo": 3}}, "search": "The learned potential PET-MAD began 18 scans and 40 guesses with the bonds half made, tried tops in 64 further arrangements of the spectators, and refined the lowest. DFT tried 3 of its lowest paths, and a lower one may exist. Moves between sites, of the spectators too, are taken to be faster than the step.", "known_errors": ["Against 15 barriers of small molecules on Ru, Rh, Ir and NiAl, derived from measurements (three are those of functionals that match molecular beams, one of them RPBE), the mean absolute error was 0.41 eV (46% of the mean size) in rev-vdW-DF2, 0.50 (55%) in r²SCAN+rVV10, 0.35 (39%) in optB88-vdW and 0.16 (18%) in RPBE. On average rev-vdW-DF2 put the 7 from the gas 0.56 eV (77%) too low, the 5 splittings on the surface 0.29 eV (31%) too low and the 3 recombinations 0.28 eV (22%) too high. In rev-vdW-DF2, 29 differences between them of over 0.2 eV (0.87 on average) were 58% off, and 86% had the right sign. So rev-vdW-DF2 missed our pass mark (0.2 eV and 25%, with differences under 50% off and 85% right in sign). RPBE met it. Trends between faces are barely tested. No measured case had a halogen, a precursor or a large ligand, or was on Mo or a silicide.", "That check is of clean faces. Among spectators only two values were checked, water's binding among O on Ru and CO's barrier to burning among O on Rh (with 0.44 of a layer, against the measured 0.5), and the mean absolute error was 0.18 eV (20% of the mean size) in rev-vdW-DF2, 0.33 (37%) in r²SCAN+rVV10, 0.18 (21%) in optB88-vdW and 0.27 (30%) in RPBE. These are too few for a pass.", "A lower arrangement may exist. A fragment that is no step's reactant has seldom had such a start.", "Of 161 random states and tops on covered faces, a search twice as long from another seed found one lower by over 0.1 eV for 29 (18%), by 1.12 eV at most, and only a higher one for 25. It found one for 1 of the 2 that had none.", "In 14 random cases with no spin in the narrower cells, VASP's r²SCAN+rVV10 gave the saddles' heights over their two ends within 0.008 eV of this program's on average (1.0% of their mean size), and 0.04 eV at worst."], "outcome": "The top is a saddle that was converged on DFT's forces, with a negative curvature along its mode. DFT relaxations from its two sides gave the structures before and after it. Those could stop at 0.05 eV/Å, so either may be a shelf and no true minimum.", "top_above_the_products_eV": {"covered": {"rev-vdW-DF2": 1.34, "r²SCAN+rVV10": 1.41, "optB88-vdW": 1.37, "RPBE": 1.35, "range": "0.07 eV, 5% of their mean size (0.07 eV without RPBE)"}, "clean": {"rev-vdW-DF2": 0.85, "r²SCAN+rVV10": 0.97, "optB88-vdW": 0.89, "RPBE": 1.13}}, "in_rev-vdW-DF2": {"apart": {"CH3OH*": "O to 2 Mo", "O*": "O to 3 Mo", "CH3O*": "O to 2 Mo", "OH*": "O to 2 Mo"}, "along_the_path": {"before": {"eV_against_the_top_on_the_structures_mesh": -0.63, "parting_O5–H6_Å": 0.98, "forming_H6–O7_Å": 2.56, "bonded": "O to 2 Mo; O to 4 Mo"}, "top": {"eV_against_the_top_on_the_structures_mesh": 0.0, "parting_O5–H6_Å": 1.28, "forming_H6–O7_Å": 1.21, "bonded": "O to 2 Mo; O to 4 Mo"}, "after": {"eV_against_the_top_on_the_structures_mesh": -0.42, "parting_O5–H6_Å": 2.72, "forming_H6–O7_Å": 0.98, "bonded": "O to 2 Mo; O to 3 Mo"}}, "at_the_top": {"bonds_to_the_slab_Å": {"O5–Mo(s)": [2.17, 2.18], "O7–Mo(s)": [2.09, 2.24, 2.29, 2.37]}, "own_bonds_Å": {"C1–H2": 1.1, "C1–H3": 1.1, "C1–H4": 1.1, "C1–O5": 1.45, "H6–O7": 1.21}, "bader_charge_e": -1.01, "bader_charges_e": {"C1": 0.43, "H2": 0.06, "H3": 0.06, "H4": 0.07, "O5": -1.09, "H6": 0.61, "O7": -1.15}, "work_function_eV": {"the_layer_alone": 6.05, "with_it": 5.65}, "wavenumbers_cm-1": "1184i 102 118 137 240 309 363 381 480 567 974 1134 1137 1203 1410 1432 1438 1562 2964 3056 3059", "to_the_nearest_spectators_Å": ["O5–O(l) 2.65", "O5–O(l) 2.71", "O5–O(l) 2.80"], "structure_Å": "C1 0.00 0.00 2.74; H2 -0.54 -0.93 2.97; H3 1.02 -0.04 3.15; H4 -0.56 0.87 3.12; O5 0.11 0.12 1.30; H6 0.36 1.25 0.75; O7 0.16 1.94 -0.22; Mo(s) -1.50 0.38 -0.14; Mo(s) 0.64 -1.42 -0.13; Mo(s) -1.15 2.74 -1.85; Mo(s) 0.87 0.91 -1.89; Mo(s) 1.81 3.45 -1.02; O(l) 2.12 0.16 -0.42; O(l) -2.19 1.56 1.25; O(l) 1.83 -2.09 1.25"}}, "notes": ["The clean face's top is no saddle.", "Where a top lies below the reactants or the products, the barrier is only the rise to the higher of those."], "run_times": ["a search for a fragment's layers with the learned potential PET-MAD (92 atoms): 1,956 s on 16 vCPUs (AMD EPYC).", "anneals by molecular dynamics, and relaxations with a learned potential, and not DFT (81 atoms): 141 s on one shared H100.", "relaxations with a learned potential, and not DFT (81 atoms): 2 s on one shared H100.", "rev-vdW-DF2 relaxation of a slab in our DFT code, 5 runs (81 atoms): 82 to 130 s each on 16 vCPUs (AMD EPYC).", "rev-vdW-DF2 single point on a slab in our DFT code, with a search for lower electronic states, 3 runs (81 to 88 atoms): 31 to 520 s each on 16 vCPUs (AMD EPYC, Intel Xeon).", "a search for a fragment's poses with the learned potential PET-MAD (72 atoms): 202 s on 16 vCPUs (Intel Xeon).", "a search for a step's saddles with the learned potential PET-MAD, 2 runs (73 to 88 atoms): 861 to 890 s each on 16 vCPUs (AMD EPYC, Intel Xeon).", "a search for a fragment's poses among spectators with the learned potential PET-MAD (87 atoms): 704 s on 16 vCPUs (Intel Xeon).", "rev-vdW-DF2 search for a saddle and its ends in our DFT code, with the learned potential PET-MAD choosing the steps (88 atoms): 942 s on 16 vCPUs (Intel Xeon).", "r²SCAN+rVV10 single point on a slab in our DFT code, with a search for lower electronic states, 2 runs (81 to 88 atoms): 199 to 621 s each on 16 vCPUs (AMD EPYC, Intel Xeon).", "optB88-vdW single point on a slab in our DFT code, with a search for lower electronic states, 2 runs (81 to 88 atoms): 76 to 107 s each on 16 vCPUs (AMD EPYC).", "RPBE single point on a slab in our DFT code, with a search for lower electronic states, 2 runs (81 to 88 atoms): 53 to 60 s each on 16 vCPUs (AMD EPYC).", "rev-vdW-DF2 force constants of an adsorbate by finite differences in our DFT code, 2 runs (88 atoms): 406 to 447 s each on 16 vCPUs (AMD EPYC, Intel Xeon)."]}